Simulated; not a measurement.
{"formula": "Li2CoI4", "space_group": "I-42m", "property": "relaxed structure and formation energy", "method": {"name": "r²SCAN+U+rVV10 (U = 2.3 eV on Co)", "program": "our DFT code", "known_error": "On oxides and halides with a U in our tests, it missed measured formation enthalpies by 0.03 eV per atom and volumes by 2% on average. Its competing phases and elements may have used any of our builds. Put on one zero, their energies agreed within 0.13 meV per atom in nine of ten, but about one magnetic run in fifty ended in another state."}, "notes": ["A learned potential took the relaxation's first steps, and DFT finished it. No distortion of lower symmetry was looked for, except any that an order of spins or orbitals brings, so the crystal may be unstable against one.", "The values with spin–orbit coupling rest on a further run, with no atom moved and the spins started along c. All the others leave it out. In our tests on six compounds, our DFT code and VASP differed by 0.01 eV per atom on average in the coupling's effect on the formation energy.", "The hull is built from a list of measured and predicted phases of these elements, in the same method. Most of those were relaxed by a learned potential and then loosely by DFT, which in a few left the potential's cell as it was.", "The energies of the metals with a U, and of O₂, F₂ and Cl₂, each have a shift that is fitted to measured formation enthalpies.", "The formation energy is relative to bcc Li, Co's fitted energy and solid I₂.", "Its gap is called direct or indirect in the zone of the magnetic cell, which is twice as large as the crystal's primitive cell and folds its bands.", "In our tests on five chlorides and bromides, the gap in r²SCAN with a U was up to 1.5 eV too narrow.", "With spin–orbit coupling a gap in r²SCAN+U+rVV10 is usually too narrow, so it needn't be nearer the real one than the gap without.", "r²SCAN+U+rVV10 can choose the wrong magnetic order, or give one to a crystal that really has none."], "caution": "Some of these results are doubtful; see the notes after them.", "values": {"formation_energy_eV_per_atom": -0.887, "energy_above_hull_meV_per_atom": 12, "band_gap_eV": 2.57, "gap_is_direct": false, "least_direct_gap_eV": 2.63, "density_g_per_cm3": 4.02, "volume_Å3_per_atom": 34.25, "magnetic_order": "antiferromagnetic", "kind_of_order_is_decided_in_this_method": true, "net_moment_μB_per_formula_unit": 0.0, "formation_energy_with_spin_orbit_eV_per_atom": -0.871, "band_gap_with_spin_orbit_eV": 2.37, "dimensions_of_bonding": 3, "is_polar": false, "nearest_neighbours_Å": {"Co–I": 2.62, "Li–I": 2.74}, "neighbours": {"Li": "4 I at 2.74 Å [LiI₄ tetrahedron]", "Co": "4 I at 2.62 Å [CoI₄ tetrahedron, angles 107 to 115°]", "I": "1 Co at 2.62 Å and 2 Li at 2.74 Å"}, "lowest_mixture_of_other_formulas": [{"formula": "LiI", "space_group": "Fm-3m", "share_of_atoms": 0.571, "formation_energy_eV_per_atom": -1.365, "structure_is_from": "the Materials Project"}, {"formula": "CoI2", "space_group": "P-3m1", "share_of_atoms": 0.429, "formation_energy_eV_per_atom": -0.276, "structure_is_from": "the Materials Project"}], "energy_above_that_mixture_meV_per_atom": 12}, "structure": {"cell": {"a": 6.324, "c": 11.989}, "sites": [["Li", "4d", 0, 0.5, 0.25], ["Co", "2a", 0, 0, 0], ["I", "8i", 0.2466, 0.2466, 0.1179]], "relaxed_in": "r²SCAN+U+rVV10 (U = 2.3 eV on Co)", "before_relaxation": {"source": "a calculated one, made by putting other elements into a structure from the Materials Project or the Crystallography Open Database and relaxing it with the learned potential PET-OMat", "space_group": "I-42m", "cell": {"a": 6.544, "c": 11.933}, "sites": [["Li", "4d", 0, 0.5, 0.25], ["Co", "2a", 0, 0, 0], ["I", "8i", 0.2337, 0.2337, 0.1201]]}}, "notes_on_the_results": {"notes": ["The lowest orders that were compared lie within 1 meV per magnetic atom of each other, so in this method the crystal would order only below about 10 K, if at all, unless other pairs of spins couple more strongly.", "Through its 4 I, Li shares corners with 4 Li (Li–I–Li 109°) and 4 Co. Through its 4 I, Co shares corners with 8 Li.", "Another structure of this formula, one built by analogy in space group Cmmm, lies 2 meV per atom below the crystal, which counts as a tie, and its volume is about 15% smaller.", "Occupations of the d shells' natural orbitals, out of 1 for each spin, with U = 2.3 eV on Co: Co, majority 1.00 × 5 and minority 0.99 × 2, 0.14, 0.12 × 2.", "The electrons with a U may settle in several states, and this is the lowest that a search found in this cell."]}, "run_times": {"relaxation_and_ground_state": ["Our DFT code, r²SCAN+U+rVV10 single point, 11 runs (spin-polarised): from 10 s (7 atoms, 36 k-points) to 41 s (7 atoms, 200 k-points) on 4 vCPUs, summing to 3.4 min.", "Our DFT code, r²SCAN+U+rVV10 single point, 2 runs (14 atoms, spin-polarised): 17 s (32 k-points, light settings) and 37 s (108 k-points) on 16 vCPUs (Intel Xeon).", "Our DFT code, r²SCAN+U+rVV10 search for the lowest filling of the orbitals, 2 runs (spin-polarised, light settings): 35 s (14 atoms, 9 k-points) and 40 s (7 atoms, 16 k-points) on 4 vCPUs (Intel Xeon).", "Our DFT code, r²SCAN+U+rVV10 relaxation (7 atoms, 36 k-points, spin-polarised, 7 steps): 29 s on 4 vCPUs (Intel Xeon).", "Our DFT code, r²SCAN+U+rVV10 single point (7 atoms, 32 k-points, light settings): 15 s on 4 vCPUs (Intel Xeon).", "Our DFT code, r²SCAN+U+rVV10 single point with band energies, 3 runs (14 atoms, spin-polarised): from 15 s (15 k-points, bands at 11 k-points) to 52 s (108 k-points, bands at 36 k-points) on 16 vCPUs, summing to 1.8 min.", "Our DFT code, r²SCAN+U+rVV10+SOC single point with band energies, 2 runs (14 atoms, 15 k-points): 56 s (with a search for the band edges over many further k-points) and 58 s (bands at 11 k-points) on 16 vCPUs (Intel Xeon).", "Together these used 96 vCPU-minutes."]}}